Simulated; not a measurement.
{"formula": "InAlCl4", "space_group": "Pnma", "property": "dielectric response", "method": {"name": "r²SCAN perturbation theory for the field, and r²SCAN+rVV10 finite displacements for the vibrations, at 0 K", "program": "dft", "known_error": "In our tests against measurements, in r²SCAN, electronic permittivities of main-group and closed-shell compounds were typically 4% too high (65 crystals)."}, "notes": ["The indices and the reflectance, at normal incidence, hold well below the gap and above the vibrations, and the polarisability is by Clausius and Mossotti's relation. A single permittivity is a mean over directions, and the single index and the reflectance follow from the mean electronic permittivity. The principal indices are listed lowest first, and the birefringence is their spread.", "Tensors have x along a and y in the plane of a and b, and a Born tensor is that of the atom at its site's listed position, with a row for each direction of the field. An element's sites are numbered in the structure's order.", "The listed frequencies are harmonic, at Γ and transverse, with each degenerate set given once, and a negative one is imaginary. Stability away from Γ wasn't calculated.", "The remaining notes are on the crystal's structure and ground state.", "The gap of a halide in r²SCAN+rVV10 is typically 25 to 35% too narrow, by our tests."], "caution": "Some of these results are doubtful; see the notes after them.", "structure": {"cell": {"a": 10.509, "b": 6.948, "c": 9.265}, "sites": [["In", "4c", 0.2013, 0.25, 0.2249], ["Al", "4c", 0.0667, 0.25, 0.6874], ["Cl", "4c", 0.2406, 0.25, 0.566], ["Cl", "4c", 0.4014, 0.25, 0.9473], ["Cl", "8d", 0.0667, 0.0011, 0.8247]], "relaxed_in": "r²SCAN+rVV10", "starting_structure": "a measured one from the Crystallography Open Database"}, "values": {"static_permittivity": null, "electronic_permittivity": 3.15, "ionic_permittivity": null, "refractive_index": 1.77, "principal_refractive_indices": [1.751, 1.765, 1.804], "birefringence": 0.053, "reflectance_below_the_gap": 0.078, "electronic_polarisability_Å3_per_formula_unit": 16.8, "static_permittivity_tensor": null, "electronic_permittivity_tensor": [[3.25, 0, 0], [0, 3.12, 0], [0, 0, 3.07]], "born_charges_e": [{"site": "In", "mean": 1.92, "tensor": [[2.39, 0, 0.13], [0, 1.69, 0], [-0.02, 0, 1.69]]}, {"site": "Al", "mean": 2.59, "tensor": [[2.48, 0, 0.08], [0, 2.88, 0], [-0.1, 0, 2.41]]}, {"site": "Cl1", "mean": -1.1, "tensor": [[-1.12, 0, 0.39], [0, -0.79, 0], [0.31, 0, -1.38]]}, {"site": "Cl2", "mean": -1.05, "tensor": [[-1.34, 0, 0.54], [0, -0.72, 0], [0.56, 0, -1.1]]}, {"site": "Cl3", "mean": -1.18, "tensor": [[-1.2, 0.08, 0.04], [0.09, -1.53, 0.34], [0.08, 0.34, -0.81]]}], "infrared_active_frequencies_cm-1": [-11, 19, 28, 44, 55, 57, 61, 63, 72, 76, 99, 122, 128, 134, 166, 176, 176, 184, 188, 349, 355, 475, 483, 492, 496, 518], "permittivity_that_each_adds": null, "other_optical_frequencies_cm-1": [-11, -8, 3, 23, 33, 35, 41, 42, 48, 48, 54, 56, 60, 61, 65, 68, 70, 73, 74, 82, 82, 89, 120, 126, 127, 127, 133, 161, 174, 176, 177, 178, 182, 196, 350, 355, 477, 481, 481, 486, 499, 501, 506], "highest_polar_longitudinal_frequency_cm-1": 525}, "ground_state": {"method": "r²SCAN+rVV10", "program": "dft", "energy_above_hull_meV_per_atom": 0, "magnetic_order": "none"}, "notes_on_the_results": {"notes": ["The static permittivity is too unsure to count as a result. A polar vibration, at 11i cm⁻¹, is too near zero to tell whether the crystal would distort, since for such a vibration a real frequency under 20 cm⁻¹ can't be told from an imaginary one. From the electrons and the real vibrations alone, the static permittivity would be 16.3 along a, 7.42 along b and 12.2 along c, with a mean of 12.0. That leaves out a polar vibration that came out imaginary or at zero, so a real crystal's value may be far higher for a field along that vibration's dipole.", "The lowest optical vibration's kinetic energy is 69% Cl and 29% In, and the highest one's 67% Al and 33% Cl.", "By site, the lowest vibration's kinetic energy is 29% In, 28% Cl2, 22% Cl3 and 19% Cl1.", "The structure's symmetry forbids piezoelectricity.", "The remaining notes are on the crystal's structure and ground state.", "Its volume ends 5% smaller than in the measured structure from which it began, which is beyond the usual error."]}, "run_times": {"this_property": ["r²SCAN+rVV10 finite-difference Γ-point phonons with their ground state (24 atoms, 16 k-points): 4.3 min on 16 vCPUs (Intel Xeon).", "r²SCAN DFPT permittivity and Born charges with their ground state (24 atoms, 16 k-points, further k-points of its own for the field's response): 33 s on 16 vCPUs (AMD EPYC).", "Together these used 78 vCPU-minutes."]}}